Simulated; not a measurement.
{"series": "Lone atoms going under Al₃Ti(110)", "what_changes": "the guest", "about": "These values are gathered from the members' own records, and the series may have further members that aren't given here. A pair of members is compared in the methods that have both. The methods disagree on it if two put it in opposite orders, each by more than any stated margin, and it's otherwise too close to tell if one is within that margin. Signs are counted likewise. A percentage is null where the mean size is within the margin. Agreement between methods doesn't show that they're right.", "quantities": [{"quantity": "the shallow state's energy over that on the face, in eV", "methods_and_checks": ["Plane-wave PAW DFT in VASP 6.6.1, with its usual datasets at 450 eV. rev-vdW-DF2 made the structures, from the proposals of the learned potential PET-MAD. RPBE, BEEF-vdW and r²SCAN+rVV10 are single points on those, with all lengths scaled to each one's own lattice. The face is an ideal one, in a small cell with no other defect, and energies are electronic unless they say otherwise. The shallow zone is the first 2 to 3 Å under the face, and the deep one the next as many. The values are for one atom going under, while any others stay on the face. Our check against measurements, mostly quoted ones, had only lone atoms in pure metals, with no halogen and only two on a lattice site. It added the interstitials' zero-point energies. For the deepest H's energy against the enthalpy of solution in the bulk, in 14 cases (H), rev-vdW-DF2 was off by a mean 0.11 eV (24% of their mean size), and by 21% in the changes between them, which met our mark. The first figure is 42% in RPBE, 52% in BEEF-vdW and 23% in r²SCAN+rVV10. For the face's state against the deepest, beside the enthalpy of segregation, in 15 cases (C, S, Si and H), rev-vdW-DF2 was off by a mean 0.29 eV (23% of their mean size), and by 56% in the changes between them, which missed our mark. The first figure is 25% in RPBE, 25% in BEEF-vdW and 30% in r²SCAN+rVV10. Those on a lattice site were off by 0.70 eV (50%) and 0.75 eV (79%), against measurements that we had marked beforehand as weak. For the barriers against measured ones, most of which are of diffusion in the bulk and were set beside the inner hop's, in 15 cases (C, H, N and O), rev-vdW-DF2 was off by a mean 0.24 eV (18% of their mean size), and by 34% in the changes between them, which missed our mark. The first figure is 17% in RPBE, 19% in BEEF-vdW and 19% in r²SCAN+rVV10."], "members": [{"member": "H", "rev-vdW-DF2": 0.25, "RPBE": 0.28, "BEEF-vdW": 0.32, "r²SCAN+rVV10": 0.29}, {"member": "B", "rev-vdW-DF2": -0.82, "RPBE": -0.78, "BEEF-vdW": -0.73, "r²SCAN+rVV10": -0.77}, {"member": "C", "note": "The top before the deep state has a whole plane of the film shifted sideways by 0.3 Å, so its energy may depend on the slab's size.", "rev-vdW-DF2": -1.1, "RPBE": -0.96, "BEEF-vdW": -0.95, "r²SCAN+rVV10": -1.09}, {"member": "N", "rev-vdW-DF2": -0.06, "RPBE": 0.19, "BEEF-vdW": 0.18, "r²SCAN+rVV10": 0.02}, {"member": "O", "rev-vdW-DF2": 1.33, "RPBE": 1.55, "BEEF-vdW": 1.58, "r²SCAN+rVV10": 1.56}, {"member": "F", "note": "The top before the shallow state may be too high, as another route couldn't be settled in DFT. The search hadn't ended after 170 DFT calculations.", "rev-vdW-DF2": 1.9, "RPBE": 2.15, "BEEF-vdW": 2.13, "r²SCAN+rVV10": 2.09}, {"member": "Si", "note": "The state on the face isn't the lowest that was found. A structure with one of the film's atoms moved by over 1.5 Å lies 0.09 eV lower, in rev-vdW-DF2 on the structures' mesh, and such structures weren't sought for themselves. The shallow state isn't the lowest that was found. A structure with one of the film's atoms moved by over 1.5 Å lies 1.69 eV lower, in rev-vdW-DF2 on the structures' mesh, and such structures weren't sought for themselves. The deep state isn't the lowest that was found. A structure with one of the film's atoms moved by over 1.5 Å lies 1.55 eV lower, in rev-vdW-DF2 on the structures' mesh, and such structures weren't sought for themselves. The top before the shallow state has a minimum on its outer side that lies 0.09 eV under that side's state, so the barrier from there is that much higher. The top before the deep state has a minimum on its outer side that lies 0.25 eV under that side's state, so the barrier from there is that much higher.", "rev-vdW-DF2": 1.44, "RPBE": 1.46, "BEEF-vdW": 1.46, "r²SCAN+rVV10": 1.48}, {"member": "P", "note": "The shallow state has one of the film's atoms 1.4 Å off its site, so its energy includes that rearrangement. The shallow state isn't the lowest that was found. A structure with one of the film's atoms moved by over 1.5 Å lies 1.63 eV lower, in rev-vdW-DF2 on the structures' mesh, and such structures weren't sought for themselves. The deep state isn't the lowest that was found. A structure with one of the film's atoms moved by over 1.5 Å lies 1.60 eV lower, in rev-vdW-DF2 on the structures' mesh, and such structures weren't sought for themselves.", "rev-vdW-DF2": 1.7, "RPBE": 1.86, "BEEF-vdW": 1.83, "r²SCAN+rVV10": 1.79}], "agreement": {"margin": 0.05, "all methods": {"on_each_member's_sign": {"agree": 7, "disagree": 1}, "on_each_pair's_order": {"agree": 27, "disagree": 1}}, "RPBE against rev-vdW-DF2": {"on_each_member's_sign": {"agree": 7, "disagree": 1}, "on_each_pair's_order": {"agree": 27, "disagree": 1}, "mean_difference": 0.139, "mean_absolute_difference_as_percent_of_the_mean_size": 12.9, "mean_absolute_difference_in_changes_between_members_as_percent_of_their_mean_size": 8.3}, "BEEF-vdW against rev-vdW-DF2": {"on_each_member's_sign": {"agree": 7, "disagree": 1}, "on_each_pair's_order": {"agree": 27, "disagree": 1}, "mean_difference": 0.148, "mean_absolute_difference_as_percent_of_the_mean_size": 13.7, "mean_absolute_difference_in_changes_between_members_as_percent_of_their_mean_size": 7.4}, "r²SCAN+rVV10 against rev-vdW-DF2": {"on_each_member's_sign": {"agree": 7, "disagree": 0, "too_close_to_tell": 1}, "on_each_pair's_order": {"agree": 27, "disagree": 1}, "mean_difference": 0.0912, "mean_absolute_difference_as_percent_of_the_mean_size": 8.5, "mean_absolute_difference_in_changes_between_members_as_percent_of_their_mean_size": 6.3}}}, {"quantity": "the deep state's energy over that on the face, in eV", "methods_and_checks": ["Plane-wave PAW DFT in VASP 6.6.1, with its usual datasets at 450 eV. rev-vdW-DF2 made the structures, from the proposals of the learned potential PET-MAD. RPBE, BEEF-vdW and r²SCAN+rVV10 are single points on those, with all lengths scaled to each one's own lattice. The face is an ideal one, in a small cell with no other defect, and energies are electronic unless they say otherwise. The shallow zone is the first 2 to 3 Å under the face, and the deep one the next as many. The values are for one atom going under, while any others stay on the face. Our check against measurements, mostly quoted ones, had only lone atoms in pure metals, with no halogen and only two on a lattice site. It added the interstitials' zero-point energies. For the deepest H's energy against the enthalpy of solution in the bulk, in 14 cases (H), rev-vdW-DF2 was off by a mean 0.11 eV (24% of their mean size), and by 21% in the changes between them, which met our mark. The first figure is 42% in RPBE, 52% in BEEF-vdW and 23% in r²SCAN+rVV10. For the face's state against the deepest, beside the enthalpy of segregation, in 15 cases (C, S, Si and H), rev-vdW-DF2 was off by a mean 0.29 eV (23% of their mean size), and by 56% in the changes between them, which missed our mark. The first figure is 25% in RPBE, 25% in BEEF-vdW and 30% in r²SCAN+rVV10. Those on a lattice site were off by 0.70 eV (50%) and 0.75 eV (79%), against measurements that we had marked beforehand as weak. For the barriers against measured ones, most of which are of diffusion in the bulk and were set beside the inner hop's, in 15 cases (C, H, N and O), rev-vdW-DF2 was off by a mean 0.24 eV (18% of their mean size), and by 34% in the changes between them, which missed our mark. The first figure is 17% in RPBE, 19% in BEEF-vdW and 19% in r²SCAN+rVV10."], "members": [{"member": "H", "rev-vdW-DF2": 0.23, "RPBE": 0.25, "BEEF-vdW": 0.28, "r²SCAN+rVV10": 0.25}, {"member": "B", "rev-vdW-DF2": -0.51, "RPBE": -0.44, "BEEF-vdW": -0.48, "r²SCAN+rVV10": -0.58}, {"member": "C", "note": "The top before the deep state has a whole plane of the film shifted sideways by 0.3 Å, so its energy may depend on the slab's size.", "rev-vdW-DF2": -0.8, "RPBE": -0.68, "BEEF-vdW": -0.65, "r²SCAN+rVV10": -0.8}, {"member": "N", "rev-vdW-DF2": 0.28, "RPBE": 0.52, "BEEF-vdW": 0.53, "r²SCAN+rVV10": 0.37}, {"member": "O", "rev-vdW-DF2": 1.58, "RPBE": 1.78, "BEEF-vdW": 1.8, "r²SCAN+rVV10": 1.78}, {"member": "F", "note": "The top before the shallow state may be too high, as another route couldn't be settled in DFT. The search hadn't ended after 170 DFT calculations.", "rev-vdW-DF2": 2.18, "RPBE": 2.43, "BEEF-vdW": 2.45, "r²SCAN+rVV10": 2.39}, {"member": "Si", "note": "The state on the face isn't the lowest that was found. A structure with one of the film's atoms moved by over 1.5 Å lies 0.09 eV lower, in rev-vdW-DF2 on the structures' mesh, and such structures weren't sought for themselves. The shallow state isn't the lowest that was found. A structure with one of the film's atoms moved by over 1.5 Å lies 1.69 eV lower, in rev-vdW-DF2 on the structures' mesh, and such structures weren't sought for themselves. The deep state isn't the lowest that was found. A structure with one of the film's atoms moved by over 1.5 Å lies 1.55 eV lower, in rev-vdW-DF2 on the structures' mesh, and such structures weren't sought for themselves. The top before the shallow state has a minimum on its outer side that lies 0.09 eV under that side's state, so the barrier from there is that much higher. The top before the deep state has a minimum on its outer side that lies 0.25 eV under that side's state, so the barrier from there is that much higher.", "rev-vdW-DF2": 1.39, "RPBE": 1.41, "BEEF-vdW": 1.44, "r²SCAN+rVV10": 1.41}, {"member": "P", "note": "The shallow state has one of the film's atoms 1.4 Å off its site, so its energy includes that rearrangement. The shallow state isn't the lowest that was found. A structure with one of the film's atoms moved by over 1.5 Å lies 1.63 eV lower, in rev-vdW-DF2 on the structures' mesh, and such structures weren't sought for themselves. The deep state isn't the lowest that was found. A structure with one of the film's atoms moved by over 1.5 Å lies 1.60 eV lower, in rev-vdW-DF2 on the structures' mesh, and such structures weren't sought for themselves.", "rev-vdW-DF2": 2.0, "RPBE": 2.16, "BEEF-vdW": 2.15, "r²SCAN+rVV10": 2.04}, {"member": "S", "note": "The deep state isn't the lowest that was found. A structure with one of the film's atoms moved by over 1.5 Å lies 1.62 eV lower, in rev-vdW-DF2 on the structures' mesh, and such structures weren't sought for themselves.", "rev-vdW-DF2": 3.7, "RPBE": 3.96, "BEEF-vdW": 4.09, "r²SCAN+rVV10": 4.19}, {"member": "Cl", "note": "The deep state isn't the lowest that was found. A structure with one of the film's atoms moved by over 1.5 Å lies 2.02 eV lower, in rev-vdW-DF2 on the structures' mesh, and such structures weren't sought for themselves.", "rev-vdW-DF2": 5.36, "RPBE": 5.77, "BEEF-vdW": 5.89, "r²SCAN+rVV10": 5.97}], "agreement": {"margin": 0.05, "all methods": {"on_each_member's_sign": {"agree": 10, "disagree": 0}, "on_each_pair's_order": {"agree": 44, "disagree": 0, "too_close_to_tell": 1}}, "RPBE against rev-vdW-DF2": {"on_each_member's_sign": {"agree": 10, "disagree": 0}, "on_each_pair's_order": {"agree": 44, "disagree": 0, "too_close_to_tell": 1}, "mean_difference": 0.175, "mean_absolute_difference_as_percent_of_the_mean_size": 9.7, "mean_absolute_difference_in_changes_between_members_as_percent_of_their_mean_size": 6.5}, "BEEF-vdW against rev-vdW-DF2": {"on_each_member's_sign": {"agree": 10, "disagree": 0}, "on_each_pair's_order": {"agree": 44, "disagree": 0, "too_close_to_tell": 1}, "mean_difference": 0.209, "mean_absolute_difference_as_percent_of_the_mean_size": 11.6, "mean_absolute_difference_in_changes_between_members_as_percent_of_their_mean_size": 8.3}, "r²SCAN+rVV10 against rev-vdW-DF2": {"on_each_member's_sign": {"agree": 10, "disagree": 0}, "on_each_pair's_order": {"agree": 44, "disagree": 0, "too_close_to_tell": 1}, "mean_difference": 0.161, "mean_absolute_difference_as_percent_of_the_mean_size": 9.7, "mean_absolute_difference_in_changes_between_members_as_percent_of_their_mean_size": 11.1}}}, {"quantity": "the barrier from the face to the shallow state, in eV", "methods_and_checks": ["Plane-wave PAW DFT in VASP 6.6.1, with its usual datasets at 450 eV. rev-vdW-DF2 made the structures, from the proposals of the learned potential PET-MAD. RPBE, BEEF-vdW and r²SCAN+rVV10 are single points on those, with all lengths scaled to each one's own lattice. The face is an ideal one, in a small cell with no other defect, and energies are electronic unless they say otherwise. The shallow zone is the first 2 to 3 Å under the face, and the deep one the next as many. The values are for one atom going under, while any others stay on the face. Our check against measurements, mostly quoted ones, had only lone atoms in pure metals, with no halogen and only two on a lattice site. It added the interstitials' zero-point energies. For the deepest H's energy against the enthalpy of solution in the bulk, in 14 cases (H), rev-vdW-DF2 was off by a mean 0.11 eV (24% of their mean size), and by 21% in the changes between them, which met our mark. The first figure is 42% in RPBE, 52% in BEEF-vdW and 23% in r²SCAN+rVV10. For the face's state against the deepest, beside the enthalpy of segregation, in 15 cases (C, S, Si and H), rev-vdW-DF2 was off by a mean 0.29 eV (23% of their mean size), and by 56% in the changes between them, which missed our mark. The first figure is 25% in RPBE, 25% in BEEF-vdW and 30% in r²SCAN+rVV10. Those on a lattice site were off by 0.70 eV (50%) and 0.75 eV (79%), against measurements that we had marked beforehand as weak. For the barriers against measured ones, most of which are of diffusion in the bulk and were set beside the inner hop's, in 15 cases (C, H, N and O), rev-vdW-DF2 was off by a mean 0.24 eV (18% of their mean size), and by 34% in the changes between them, which missed our mark. The first figure is 17% in RPBE, 19% in BEEF-vdW and 19% in r²SCAN+rVV10."], "members": [{"member": "H", "rev-vdW-DF2": 0.5, "RPBE": 0.51, "BEEF-vdW": 0.56, "r²SCAN+rVV10": 0.55}, {"member": "C", "note": "The top before the deep state has a whole plane of the film shifted sideways by 0.3 Å, so its energy may depend on the slab's size.", "rev-vdW-DF2": 0.45, "RPBE": 0.53, "BEEF-vdW": 0.54, "r²SCAN+rVV10": 0.57}, {"member": "N", "rev-vdW-DF2": 0.93, "RPBE": 1.13, "BEEF-vdW": 1.15, "r²SCAN+rVV10": 1.1}, {"member": "O", "rev-vdW-DF2": 1.66, "RPBE": 1.88, "BEEF-vdW": 1.88, "r²SCAN+rVV10": 1.9}, {"member": "F", "note": "The top before the shallow state may be too high, as another route couldn't be settled in DFT. The search hadn't ended after 170 DFT calculations.", "rev-vdW-DF2": 2.3, "RPBE": 2.51, "BEEF-vdW": 2.53, "r²SCAN+rVV10": 2.55}, {"member": "Si", "note": "The state on the face isn't the lowest that was found. A structure with one of the film's atoms moved by over 1.5 Å lies 0.09 eV lower, in rev-vdW-DF2 on the structures' mesh, and such structures weren't sought for themselves. The shallow state isn't the lowest that was found. A structure with one of the film's atoms moved by over 1.5 Å lies 1.69 eV lower, in rev-vdW-DF2 on the structures' mesh, and such structures weren't sought for themselves. The deep state isn't the lowest that was found. A structure with one of the film's atoms moved by over 1.5 Å lies 1.55 eV lower, in rev-vdW-DF2 on the structures' mesh, and such structures weren't sought for themselves. The top before the shallow state has a minimum on its outer side that lies 0.09 eV under that side's state, so the barrier from there is that much higher. The top before the deep state has a minimum on its outer side that lies 0.25 eV under that side's state, so the barrier from there is that much higher.", "rev-vdW-DF2": 1.57, "RPBE": 1.61, "BEEF-vdW": 1.62, "r²SCAN+rVV10": 1.7}, {"member": "P", "note": "The shallow state has one of the film's atoms 1.4 Å off its site, so its energy includes that rearrangement. The shallow state isn't the lowest that was found. A structure with one of the film's atoms moved by over 1.5 Å lies 1.63 eV lower, in rev-vdW-DF2 on the structures' mesh, and such structures weren't sought for themselves. The deep state isn't the lowest that was found. A structure with one of the film's atoms moved by over 1.5 Å lies 1.60 eV lower, in rev-vdW-DF2 on the structures' mesh, and such structures weren't sought for themselves.", "rev-vdW-DF2": 1.87, "RPBE": 2.05, "BEEF-vdW": 2.02, "r²SCAN+rVV10": 2.02}], "agreement": {"margin": 0.05, "all methods": {"on_each_member's_sign": {"agree": 7, "disagree": 0}, "on_each_pair's_order": {"agree": 20, "disagree": 0, "too_close_to_tell": 1}}, "RPBE against rev-vdW-DF2": {"on_each_member's_sign": {"agree": 7, "disagree": 0}, "on_each_pair's_order": {"agree": 20, "disagree": 0, "too_close_to_tell": 1}, "mean_difference": 0.134, "mean_absolute_difference_as_percent_of_the_mean_size": 10.1, "mean_absolute_difference_in_changes_between_members_as_percent_of_their_mean_size": 12.1}, "BEEF-vdW against rev-vdW-DF2": {"on_each_member's_sign": {"agree": 7, "disagree": 0}, "on_each_pair's_order": {"agree": 20, "disagree": 0, "too_close_to_tell": 1}, "mean_difference": 0.146, "mean_absolute_difference_as_percent_of_the_mean_size": 11.0, "mean_absolute_difference_in_changes_between_members_as_percent_of_their_mean_size": 11.0}, "r²SCAN+rVV10 against rev-vdW-DF2": {"on_each_member's_sign": {"agree": 7, "disagree": 0}, "on_each_pair's_order": {"agree": 20, "disagree": 0, "too_close_to_tell": 1}, "mean_difference": 0.159, "mean_absolute_difference_as_percent_of_the_mean_size": 12.0, "mean_absolute_difference_in_changes_between_members_as_percent_of_their_mean_size": 9.8}}}, {"quantity": "the barrier from the shallow state to the deep state, in eV", "methods_and_checks": ["Plane-wave PAW DFT in VASP 6.6.1, with its usual datasets at 450 eV. rev-vdW-DF2 made the structures, from the proposals of the learned potential PET-MAD. RPBE, BEEF-vdW and r²SCAN+rVV10 are single points on those, with all lengths scaled to each one's own lattice. The face is an ideal one, in a small cell with no other defect, and energies are electronic unless they say otherwise. The shallow zone is the first 2 to 3 Å under the face, and the deep one the next as many. The values are for one atom going under, while any others stay on the face. Our check against measurements, mostly quoted ones, had only lone atoms in pure metals, with no halogen and only two on a lattice site. It added the interstitials' zero-point energies. For the deepest H's energy against the enthalpy of solution in the bulk, in 14 cases (H), rev-vdW-DF2 was off by a mean 0.11 eV (24% of their mean size), and by 21% in the changes between them, which met our mark. The first figure is 42% in RPBE, 52% in BEEF-vdW and 23% in r²SCAN+rVV10. For the face's state against the deepest, beside the enthalpy of segregation, in 15 cases (C, S, Si and H), rev-vdW-DF2 was off by a mean 0.29 eV (23% of their mean size), and by 56% in the changes between them, which missed our mark. The first figure is 25% in RPBE, 25% in BEEF-vdW and 30% in r²SCAN+rVV10. Those on a lattice site were off by 0.70 eV (50%) and 0.75 eV (79%), against measurements that we had marked beforehand as weak. For the barriers against measured ones, most of which are of diffusion in the bulk and were set beside the inner hop's, in 15 cases (C, H, N and O), rev-vdW-DF2 was off by a mean 0.24 eV (18% of their mean size), and by 34% in the changes between them, which missed our mark. The first figure is 17% in RPBE, 19% in BEEF-vdW and 19% in r²SCAN+rVV10."], "members": [{"member": "H", "rev-vdW-DF2": 0.19, "RPBE": 0.18, "BEEF-vdW": 0.18, "r²SCAN+rVV10": 0.2}, {"member": "B", "rev-vdW-DF2": 1.39, "RPBE": 1.41, "BEEF-vdW": 1.4, "r²SCAN+rVV10": 1.52}, {"member": "C", "note": "The top before the deep state has a whole plane of the film shifted sideways by 0.3 Å, so its energy may depend on the slab's size.", "rev-vdW-DF2": 2.1, "RPBE": 2.07, "BEEF-vdW": 2.1, "r²SCAN+rVV10": 2.27}, {"member": "N", "rev-vdW-DF2": 1.57, "RPBE": 1.45, "BEEF-vdW": 1.51, "r²SCAN+rVV10": 1.68}, {"member": "O", "rev-vdW-DF2": 0.44, "RPBE": 0.38, "BEEF-vdW": 0.4, "r²SCAN+rVV10": 0.48}, {"member": "F", "note": "The top before the shallow state may be too high, as another route couldn't be settled in DFT. The search hadn't ended after 170 DFT calculations.", "rev-vdW-DF2": 0.3, "RPBE": 0.29, "BEEF-vdW": 0.33, "r²SCAN+rVV10": 0.35}], "agreement": {"margin": 0.05, "all methods": {"on_each_member's_sign": {"agree": 6, "disagree": 0}, "on_each_pair's_order": {"agree": 14, "disagree": 0, "too_close_to_tell": 1}}, "RPBE against rev-vdW-DF2": {"on_each_member's_sign": {"agree": 6, "disagree": 0}, "on_each_pair's_order": {"agree": 14, "disagree": 0, "too_close_to_tell": 1}, "mean_difference": -0.035, "mean_absolute_difference_as_percent_of_the_mean_size": 4.2, "mean_absolute_difference_in_changes_between_members_as_percent_of_their_mean_size": 6.1}, "BEEF-vdW against rev-vdW-DF2": {"on_each_member's_sign": {"agree": 6, "disagree": 0}, "on_each_pair's_order": {"agree": 15, "disagree": 0}, "mean_difference": -0.0117, "mean_absolute_difference_as_percent_of_the_mean_size": 2.5, "mean_absolute_difference_in_changes_between_members_as_percent_of_their_mean_size": 4.3}, "r²SCAN+rVV10 against rev-vdW-DF2": {"on_each_member's_sign": {"agree": 6, "disagree": 0}, "on_each_pair's_order": {"agree": 15, "disagree": 0}, "mean_difference": 0.085, "mean_absolute_difference_as_percent_of_the_mean_size": 8.5, "mean_absolute_difference_in_changes_between_members_as_percent_of_their_mean_size": 7.9}}}, {"quantity": "the barrier from the face to the deep state, in eV", "methods_and_checks": ["Plane-wave PAW DFT in VASP 6.6.1, with its usual datasets at 450 eV. rev-vdW-DF2 made the structures, from the proposals of the learned potential PET-MAD. RPBE, BEEF-vdW and r²SCAN+rVV10 are single points on those, with all lengths scaled to each one's own lattice. The face is an ideal one, in a small cell with no other defect, and energies are electronic unless they say otherwise. The shallow zone is the first 2 to 3 Å under the face, and the deep one the next as many. The values are for one atom going under, while any others stay on the face. Our check against measurements, mostly quoted ones, had only lone atoms in pure metals, with no halogen and only two on a lattice site. It added the interstitials' zero-point energies. For the deepest H's energy against the enthalpy of solution in the bulk, in 14 cases (H), rev-vdW-DF2 was off by a mean 0.11 eV (24% of their mean size), and by 21% in the changes between them, which met our mark. The first figure is 42% in RPBE, 52% in BEEF-vdW and 23% in r²SCAN+rVV10. For the face's state against the deepest, beside the enthalpy of segregation, in 15 cases (C, S, Si and H), rev-vdW-DF2 was off by a mean 0.29 eV (23% of their mean size), and by 56% in the changes between them, which missed our mark. The first figure is 25% in RPBE, 25% in BEEF-vdW and 30% in r²SCAN+rVV10. Those on a lattice site were off by 0.70 eV (50%) and 0.75 eV (79%), against measurements that we had marked beforehand as weak. For the barriers against measured ones, most of which are of diffusion in the bulk and were set beside the inner hop's, in 15 cases (C, H, N and O), rev-vdW-DF2 was off by a mean 0.24 eV (18% of their mean size), and by 34% in the changes between them, which missed our mark. The first figure is 17% in RPBE, 19% in BEEF-vdW and 19% in r²SCAN+rVV10."], "members": [{"member": "S", "note": "The deep state isn't the lowest that was found. A structure with one of the film's atoms moved by over 1.5 Å lies 1.62 eV lower, in rev-vdW-DF2 on the structures' mesh, and such structures weren't sought for themselves.", "rev-vdW-DF2": 4.64, "RPBE": 4.81, "BEEF-vdW": 4.99, "r²SCAN+rVV10": 5.24}, {"member": "Cl", "note": "The deep state isn't the lowest that was found. A structure with one of the film's atoms moved by over 1.5 Å lies 2.02 eV lower, in rev-vdW-DF2 on the structures' mesh, and such structures weren't sought for themselves.", "rev-vdW-DF2": 5.38, "RPBE": 5.8, "BEEF-vdW": 5.91, "r²SCAN+rVV10": 6.02}], "agreement": {"margin": 0.05, "all methods": {"on_each_member's_sign": {"agree": 2, "disagree": 0}, "on_each_pair's_order": {"agree": 1, "disagree": 0}}, "RPBE against rev-vdW-DF2": {"on_each_member's_sign": {"agree": 2, "disagree": 0}, "on_each_pair's_order": {"agree": 1, "disagree": 0}, "mean_difference": 0.295, "mean_absolute_difference_as_percent_of_the_mean_size": 5.9, "mean_absolute_difference_in_changes_between_members_as_percent_of_their_mean_size": 33.8}, "BEEF-vdW against rev-vdW-DF2": {"on_each_member's_sign": {"agree": 2, "disagree": 0}, "on_each_pair's_order": {"agree": 1, "disagree": 0}, "mean_difference": 0.44, "mean_absolute_difference_as_percent_of_the_mean_size": 8.8, "mean_absolute_difference_in_changes_between_members_as_percent_of_their_mean_size": 24.3}, "r²SCAN+rVV10 against rev-vdW-DF2": {"on_each_member's_sign": {"agree": 2, "disagree": 0}, "on_each_pair's_order": {"agree": 1, "disagree": 0}, "mean_difference": 0.62, "mean_absolute_difference_as_percent_of_the_mean_size": 12.4, "mean_absolute_difference_in_changes_between_members_as_percent_of_their_mean_size": 5.4}}}]}